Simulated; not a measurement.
{"formula": "Ti6MnSn2", "space_group": "P-62m", "property": "plasma frequency and Fermi velocity", "method": {"name": "r²SCAN", "program": "The DFT code and BoltzTraP2 26.3.1", "known_error": "In our tests on 28 metals, its plasma frequencies missed the measured ones by 13% in the median and were mostly too high, most of all in the magnets Fe and FeSn, at 1.7 and 2.6 times the measured."}, "notes": ["BoltzTraP2 interpolated the bands from 308 irreducible k-points. The sums over the Fermi surface are at 300 K, without spin–orbit coupling. The plasma frequency is Drude's, unscreened. All electrons are taken to have one mean free path λ, which isn't calculated. Correlations that make electrons heavier are left out.", "These are the figures of the magnetic order that is given, and can change much with that order.", "The remaining notes are on the crystal's structure and ground state.", "r²SCAN can give a metal moments that are too large, or that the real one lacks, and can choose the wrong order."], "caution": "The crystal's structure or ground state is in some doubt; see the notes after the results.", "values": {"plasma_frequency_eV": 1.58, "rms_fermi_velocity_1e5_m_per_s": 1.61, "resistivity_times_mean_free_path_1e-16_ohm_m2": 34.1, "lowest_plasma_frequency_eV": 1.41, "highest_plasma_frequency_eV": 1.88, "resistivity_times_mean_free_path_along_best_axis_1e-16_ohm_m2": 28.0, "resistivity_times_mean_free_path_along_worst_axis_1e-16_ohm_m2": 38.2}, "structure": {"cell": {"a": 7.591, "c": 3.183}, "sites": [["Ti", "3f", 0.3704, 0, 0], ["Ti", "3g", 0.756, 0, 0.5], ["Mn", "1a", 0, 0, 0], ["Sn", "2d", "1/3", "2/3", 0.5]], "relaxed_in": "r²SCAN", "starting_structure": "a calculated one from the Open Quantum Materials Database"}, "ground_state": {"method": "r²SCAN", "program": "dft", "energy_above_hull_meV_per_atom": 51, "magnetic_order": "antiferromagnetic"}, "notes_on_the_results": {"notes": ["The plasma frequency is 1.41 eV in the ab plane and 1.88 along c, with a root mean square of 1.58. On their own k-mesh, these sums have 0.65 states per eV and atom at the Fermi level.", "The resistivity times λ is 38.2 × 10⁻¹⁶ Ω m² in the ab plane and 28.0 along c, with a harmonic mean of 34.1.", "The remaining notes are on the crystal's structure and ground state.", "In its magnetic order, a distortion strains the crystal by up to 0.5% and shifts atoms by up to 0.08 Å, which is averaged out in the structure that is given."]}, "run_times": {"this_property": ["r²SCAN single point with band energies, 5 runs (18 atoms, 300 k-points, spin-polarised): from 73 s (bands at 48 k-points) to 3.4 min (bands at 320 k-points) on 16 vCPUs, summing to 12 min.", "BoltzTraP2, band interpolation and Boltzmann transport, 3 runs (18 atoms, 26 bands): from 5 s (48 irreducible k-points) to 7 s (308 irreducible k-points) on 4 vCPUs (AMD EPYC), summing to 17 s.", "Together these used 3.2 vCPU-hours."]}}